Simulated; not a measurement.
{"formula": "AgNb2F12", "space_group": "P-1", "property": "relaxed structure and formation energy", "method": {"name": "r²SCAN+rVV10", "program": "dft", "known_error": "On layered crystals in our tests, it missed measured formation enthalpies by 0.08 eV per atom and volumes by 1.9% on average; but in 131 F-rich crystals, r²SCAN+rVV10, mostly without a U, made every volume smaller than the measured one, by 6% on average. Its competing phases and elements may have used any of our builds. Put on one zero, their energies agreed within 0.13 meV per atom in nine of ten, but about one magnetic run in fifty ended in another state."}, "notes": ["A learned potential took the relaxation's first steps, and DFT finished it. No distortion of lower symmetry was looked for, except any that an order of spins or orbitals brings, so the crystal may be unstable against one.", "The hull is built from a list of measured and predicted phases of these elements, in the same method. Most of those were relaxed by a learned potential and then loosely by DFT, which in a few left the potential's cell as it was.", "In our tests the cohesive energies of 22 transition metals missed by 0.4 eV per atom on average, and a compound carries its elements' errors in proportion.", "A label such as F1 counts that element's sites, in the structure's order.", "The formation energy is relative to fcc Ag, bcc Nb and F₂ molecules.", "Our list of phases has no other structure of this formula, so none was compared.", "Without a U, the gap in r²SCAN+rVV10 of a compound with moments on an open d shell can be several times too narrow.", "r²SCAN+rVV10 can choose the wrong magnetic order, or give one to a crystal that really has none."], "caution": "Some of these results are doubtful; see the notes after them.", "values": {"formation_energy_eV_per_atom": -2.961, "energy_above_hull_meV_per_atom": 0, "cohesive_energy_eV_per_atom": 4.78, "band_gap_eV": 1.34, "gap_is_direct": true, "least_direct_gap_eV": 1.34, "density_g_per_cm3": 4.14, "volume_Å3_per_atom": 13.94, "magnetic_order": "ferromagnetic", "kind_of_order_is_decided_in_this_method": false, "net_moment_μB_per_formula_unit": 1.0, "dimensions_of_bonding": 2, "is_polar": false, "nearest_neighbours_Å": {"Nb–F": 1.84, "Ag–F": 2.1}, "neighbours": {"Ag": "6 F (2 at 2.10, 2 at 2.11 and 2 at 2.45 Å) [AgF₆ octahedron, uneven bonds, angles 82 to 98°]", "Nb": "6 F at 1.84 to 2.02 Å [NbF₆ octahedron, angles 82 to 97°]", "F1, F2 and F5": "1 Nb at 1.84 to 1.86 Å", "F3 and F4": "1 Nb at 2.01 to 2.02 Å and 1 Ag at 2.10 to 2.11 Å (Nb–F–Ag 134 to 138°)", "F6": "1 Nb at 1.90 Å and 1 Ag at 2.45 Å (Nb–F–Ag 141°)"}, "shortest_distances_of_other_pairs_Å": {"Ag–Nb": 3.78}, "lowest_mixture_of_other_formulas": [{"formula": "NbF5", "space_group": "C2/m", "share_of_atoms": 0.8, "formation_energy_eV_per_atom": -3.36, "structure_is_from": "the Materials Project"}, {"formula": "AgF2", "space_group": "Pbca", "share_of_atoms": 0.2, "formation_energy_eV_per_atom": -1.343, "structure_is_from": "the Materials Project"}], "energy_above_that_mixture_meV_per_atom": -4}, "structure": {"cell": {"a": 4.973, "b": 5.422, "c": 8.81, "alpha": 76.46, "beta": 88.35, "gamma": 65.26}, "sites": [["Ag", "1a", 0, 0, 0], ["Nb", "2i", 0.2326, 0.5262, 0.7211], ["F", "2i", 0.1677, 0.2449, 0.2736], ["F", "2i", 0.1807, 0.2804, 0.6239], ["F", "2i", 0.1997, 0.2779, 0.9244], ["F", "2i", 0.2873, 0.7415, 0.8659], ["F", "2i", 0.2954, 0.7512, 0.5453], ["F", "2i", 0.3526, 0.6892, 0.2254]], "relaxed_in": "r²SCAN+rVV10", "before_relaxation": {"source": "a guess, made by putting other elements into another crystal's structure, and relaxing or resizing it with learned potentials", "space_group": "P-1", "cell": {"a": 5.188, "b": 5.519, "c": 9.13, "alpha": 76.29, "beta": 87.95, "gamma": 64.11}, "sites": [["Ag", "1a", 0, 0, 0], ["Nb", "2i", 0.2312, 0.513, 0.7318], ["F", "2i", 0.1589, 0.2554, 0.2722], ["F", "2i", 0.187, 0.2683, 0.6397], ["F", "2i", 0.1893, 0.2732, 0.9288], ["F", "2i", 0.2671, 0.7319, 0.8721], ["F", "2i", 0.2955, 0.7288, 0.5609], ["F", "2i", 0.368, 0.7024, 0.2114]]}}, "notes_on_the_results": {"notes": ["The lowest orders that were compared lie within 1 meV per magnetic atom of each other, so in this method the crystal would order only below about 10 K, if at all, unless other pairs of spins couple more strongly.", "Through its 6 F, Ag shares corners with 6 Nb. Through its 6 F, Nb shares corners with 3 Ag.", "The strongest bonds, judged by their lengths, form layers, and the shortest contact between those is F–F at 2.81 Å.", "The magnetic order is undecided, since the lowest states are too close to rank with confidence.", "The band gap is direct, at a point near k = (0.53, 0.2, 0.05). Both edges of the gap belong to the minority spin. The valence bands are as high at the zone-boundary point k = (0.5, 0, 0), to within 0.01 eV. The conduction bands are as low at a point near k = (0.45, 0.21, −0.01), to within 0.01 eV. Here k is in the reciprocal axes of the conventional cell."]}, "run_times": {"relaxation_and_ground_state": ["The learned potential PET-MAD, first guess at the structure, which DFT may not use (15 atoms): 13 s on 4 vCPUs (Intel Xeon).", "r²SCAN+rVV10 single point, 13 runs (spin-polarised): from 7 s (15 atoms, 48 k-points, light settings) to 14 s (30 atoms, 32 k-points, light settings) on 16 vCPUs (AMD EPYC), summing to 2.3 min.", "r²SCAN+rVV10 single point (15 atoms, 48 k-points, light settings): 8 s on 4 vCPUs (AMD EPYC).", "r²SCAN+rVV10 relaxation, 3 runs (spin-polarised): from 18 s (15 atoms, 48 k-points, 11 steps) to 29 s (30 atoms, 108 k-points, 2 steps) on 16 vCPUs (AMD EPYC), summing to 70 s.", "r²SCAN+rVV10 single point with band energies, 2 runs (15 atoms, 216 k-points, spin-polarised): 21 s (bands at 75 k-points) and 25 s (bands at 178 k-points) on 16 vCPUs (AMD EPYC).", "Together these used 69 vCPU-minutes."]}}